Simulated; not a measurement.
{"formula": "BaMgSnSb2", "space_group": "Cmc2_1", "property": "optical response and colour of a metal", "method": {"name": "r²SCAN+rVV10", "program": "dft", "known_error": "In our tests on 21 metals, its reflectance near 633 nm missed the measured one by 4 percentage points in the median, but by 19 to 28 in copper, TiN and AuAl₂, and in an earlier test by 38 in VN."}, "notes": ["The spectrum is that of independent particles, without local fields or spin–orbit coupling. The free electrons' damping isn't calculated, but taken as 0.1 eV. The transitions between bands are smeared by 0.1 eV, and their lifetimes, which would smooth peaks and dips, are left out.", "A reflectance is a flat surface's at normal incidence, and the colour is that of its mirror reflection in daylight. They and ε are means over polarisations. The film is free-standing and has that mean ε, and the sunlight is AM1.5G. The sphere is far smaller than the wavelength, and a value for a range is a mean over photon energy. The dip is the lowest clear local minimum from 390 to 750 nm, and its place is only rough."], "caution": "Some of these results are doubtful; see the notes after them.", "structure": {"cell": {"a": 4.845, "b": 18.042, "c": 7.518}, "sites": [["Ba", "4a", 0, 0.186, 0], ["Mg", "4a", 0, 0.4005, 0.1082], ["Sn", "4a", 0, 0.0266, 0.3012], ["Sb", "4a", 0, 0.1722, 0.5026], ["Sb", "4a", 0, 0.4515, 0.4742]], "relaxed_in": "r²SCAN+rVV10", "starting_structure": "a calculated one from the Open Quantum Materials Database"}, "values": {"unscreened_plasma_energy_of_free_electrons_eV": null, "polarisation_of_plasmon_and_onset": "none, as they are those of the mean ε", "lowest_plasmon_eV": null, "interband_onset_eV": 0.54, "reflectance_percent": {"450 nm": 49, "550 nm": 45, "633 nm": 48, "650 nm": 48}, "permittivity_at_633_nm": {"ε1": 9.7, "ε2": 17}, "dip_in_reflectance": {"wavelength_nm": 540, "reflectance_percent": 45}, "interband_ε2": {"0.5 eV": 0.7, "0.75 eV": 4.2, "1 eV": 21, "1.25 eV": 31, "1.5 eV": 18, "2 eV": 17, "3 eV": 17, "5 eV": 7.8}, "colour_CIELAB": {"L*": 74, "a*": 3, "b*": -2, "C*": 4}, "sunlight_absorbed_by_an_opaque_piece_percent": 51, "daylight_through_a_10_nm_film_percent": 28, "width_of_hyperbolic_range_eV": 0.0, "absorption_of_a_small_sphere_in_water_um2_per_um3": {"400 to 700 nm": 12, "700 to 1350 nm": 3.5}, "mean_interband_ε2_from_800_to_2500_nm": 17}, "ground_state": {"method": "r²SCAN+rVV10", "program": "dft", "energy_above_hull_meV_per_atom": 78, "magnetic_order": "none"}, "notes_on_the_results": {"notes": ["In this method it is a semimetal, whose few free carriers depend on how the Fermi level is smeared. Their plasma energy comes out about 1.4 eV (1.8 along a, 0.8 along b and 1.4 along c), which is too rough to count as a value, and the plasmon gets none either.", "Up to 8 eV, the mean ε₂ of the transitions between bands has local peaks of 32 at 1.2 eV and 18 at 2.8 eV. It first reaches 1 at 0.54 eV.", "At 633 nm, by axis, ε is −0.39 + 18i along a, 17 + 13i along b and 13 + 19i along c. Depending on the polarisation, it reflects 53% along a, 44% along b and 48% along c, a contrast of 9 points.", "The absorption of a small sphere of it in water has no strong, clear peak between 0.5 and 5 eV, but rises to 71 μm² per μm³ by 5 eV. The sphere's plasmon needs ε₁ near −3.5 and a small ε₂.", "From 1.32 eV to 2.27 eV, ε₁ is negative for one polarisation and positive for another, and that is the widest of several such stretches. But to count as hyperbolic it has to be larger in size than ε₂ in both, and no such range is 0.05 eV wide. Within that stretch it comes nearest at 1.48 eV, where ε is −9.1 + 32i along a, 18 + 8.6i along b and 5.5 + 15i along c."]}, "run_times": {"this_property": ["r²SCAN+rVV10 single point with independent-particle optics (10 atoms, 200 k-points, 98 empty bands): 61 min on 4 vCPUs (AMD EPYC)."]}}